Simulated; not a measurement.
{"material": "amorphous Al₃₅Hf₃₅Zr₃₀ oxide", "nominal_atomic_percent": {"Al": 12.39, "Hf": 12.39, "O": 64.6, "Zr": 10.62}, "how_its_cells_were_made": "The learned potential PET-MAD-S 1.6 cooled 6 melts of about 97 atoms (starting temperature 4100 to 4500 K) at 90 to 99 K/ps, with its pressure corrected to DFT's, to 45% of their starting temperature, and then to 300 K in a few ps. VASP, in r²SCAN+rVV10 without spin, then relaxed each glass's atoms and volume at 0 K. Springs kept the hot anions from pairing. So fast a quench leaves more disorder than a real glass has, and the composition may really crystallise or unmix.", "cell": "Number 2 of 6. One cell's values scatter about the glass's.", "atoms_in_the_cell": {"Al": 12, "Hf": 12, "O": 62, "Zr": 10}, "structure": {"method": "A learned potential's quench, last relaxed in r²SCAN+rVV10 by our DFT code.", "cubic_cell_side_angstrom": 10.466, "positions_angstrom": {"Al": [[9.68, 9.48, 6.84], [1.66, 9.61, 5.03], [5.63, 3.23, 4.52], [2.24, 7.95, 2.51], [2.67, 8.45, 9.98], [4.69, 1.29, 2.41], [2.67, 6.74, 7.75], [8.46, 3.56, 8.88], [2.31, 9.91, 7.56], [4.65, 0.46, 5.57], [9.7, 6.3, 7.77], [6.04, 9.46, 3.51]], "Hf": [[3.02, 4.43, 2.97], [6.01, 5.67, 8.02], [10.43, 0.6, 9.59], [4.67, 6.59, 4.79], [3.23, 4.87, 10.19], [9.38, 8.72, 3.37], [7.79, 5.82, 2.8], [8.59, 1.57, 3.53], [1.52, 0.87, 2.57], [1.12, 6.3, 5.27], [3.16, 1.55, 10.02], [6.3, 3.24, 0.99]], "O": [[4.34, 4.6, 4.66], [6.68, 0.29, 9.25], [2.41, 6.62, 9.57], [4.04, 5.38, 1.54], [6.22, 8.36, 10.15], [1.77, 0.78, 8.55], [2.58, 3.37, 9.03], [3.16, 10.14, 6.02], [3.29, 0.85, 1.52], [9.48, 5.14, 2.02], [8.13, 5.16, 8.08], [10.04, 0.02, 2.75], [5.64, 8.92, 1.94], [3.92, 5.36, 7.71], [5.67, 8.5, 4.92], [5.77, 6.62, 3.09], [9.72, 2.85, 9.84], [2.98, 6.96, 5.96], [0.99, 6.4, 7.32], [6.77, 5.21, 1.19], [8.09, 2.6, 1.93], [9.63, 5.47, 6.0], [8.31, 2.65, 7.39], [1.27, 4.71, 4.05], [0.54, 8.08, 4.58], [0.94, 9.32, 6.69], [4.47, 1.75, 8.31], [3.31, 7.97, 1.1], [9.06, 9.85, 0.12], [5.07, 2.98, 2.82], [3.19, 8.45, 8.15], [5.87, 10.43, 6.79], [9.43, 0.27, 7.97], [1.0, 9.13, 9.96], [2.31, 9.51, 3.35], [7.13, 4.43, 4.11], [2.51, 2.48, 3.43], [1.9, 3.56, 6.41], [4.39, 3.08, 0.27], [3.8, 10.01, 9.79], [1.02, 0.78, 4.76], [1.12, 1.53, 0.6], [6.08, 7.69, 7.66], [9.42, 2.85, 5.0], [8.35, 7.82, 1.72], [1.79, 4.31, 1.18], [6.39, 6.07, 5.94], [8.73, 9.54, 5.34], [6.91, 3.08, 9.55], [8.23, 7.21, 4.27], [0.53, 7.84, 2.01], [8.96, 7.9, 7.35], [2.86, 6.62, 3.52], [7.02, 2.08, 4.86], [6.02, 1.1, 1.26], [5.13, 5.9, 9.79], [4.95, 0.32, 3.84], [4.51, 2.2, 5.65], [0.05, 2.43, 2.85], [9.85, 6.42, 9.55], [5.96, 3.78, 7.05], [7.62, 10.13, 3.05]], "Zr": [[0.96, 2.79, 4.88], [7.08, 9.89, 0.75], [5.35, 9.36, 8.6], [10.35, 3.57, 1.23], [7.38, 7.95, 5.98], [5.28, 7.01, 1.14], [6.49, 1.74, 7.76], [8.1, 4.09, 5.91], [3.67, 3.37, 7.2], [9.93, 7.9, 0.3]]}}, "density": {"method": "The volume that VASP's r²SCAN+rVV10 gave after the learned potential's quench.", "known_error": "It was 4% from the measured density (root mean square) in 45 oxide glasses and dense films.", "g_per_cm3": 6.33}, "thermal_conductivity": {"method": "Calculated by the harmonic theory of Allen and Feldman, in r²SCAN+rVV10 without spin, by our plane-wave PAW DFT code. That relaxed the cell's atoms again at its volume, to 0.003 eV/Å, and found its force constants by perturbation theory, at 500 eV and Γ. They were interpolated to 4×4×4 wavevectors, with the long-ranged forces of the Born charges. A mode's diffusivity sums its couplings to the others by the heat flux, and we gave that sum's delta function a Gaussian's standard deviation of 1.3 meV, which is four spacings of the lower half of the modes. The modes have Bose–Einstein statistics, and the structure is frozen at every temperature. Anharmonicity, the long free paths of sound waves, any electrons' heat and a film's interfaces are left out.", "known_error": "It usually reads low, and it failed its check on films. For about 55 bulk oxide glasses at room temperature, it gave a median 0.8 of the measured value, and 0.65 to 1.1 for eight in ten. About a quarter of those were measured as diffusivities, which we multiplied by our own heat capacities. For 19 oxide and nitride films the median was 0.8 too, but that range was 0.5 to 1.6, and it predicted the changes between one laboratory's films no better than assuming none. In–Zn and In–Ga–Zn oxides read 0.45 to 0.75, and no oxide of Hf or Zr could be checked. Other temperatures are nearly unchecked, and the cold values can be much lower still, as Si₃N₄'s was at 100 K.", "at_300_k_w_per_m_k": 0.925, "along_x_y_and_z_at_300_k_w_per_m_k": [0.871, 0.889, 1.02], "by_temperature_w_per_m_k": {"100 K": 0.401, "150 K": 0.592, "200 K": 0.738, "250 K": 0.846, "300 K": 0.925, "400 K": 1.02, "500 K": 1.08, "600 K": 1.12}}, "dielectric_response": {"method": "Perturbation theory in r²SCAN+rVV10 by our DFT code, on a shifted 2×2×2 mesh, with the ions' part from the harmonic modes at Γ. One soft mode can dominate that part in a cell.", "known_error": "These weren't themselves checked against measurements. In 356 oxide cells both constants were a median 2% above those of a method in VASP, whose static constant erred by about 25% against measured oxides. That one was 1.6 to 1.8 times too high for five of nine films with much La or Zr, and only 0.4 to 0.6 of the four highest measured constants, those of Nb₂O₅, SrTa₂O₆, LaLuO₃ and a bismuth borate.", "electronic_dielectric_constant": 3.99, "static_dielectric_constant": 17.1, "mean_born_charges_e": {"Al": 2.97, "Hf": 4.9, "O": -2.32, "Zr": 4.94}}, "run_times": ["r²SCAN+rVV10 relaxation, perturbation theory with a field and Allen–Feldman sums in our DFT code (96 atoms): 465 s on 16 vCPUs (AMD EPYC)."]}